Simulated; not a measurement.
{"material": "amorphous W₇₅Zr₂₅", "family": "amorphous metals", "design": {"base": "W", "second": "Zr", "second_percent": 25, "third": null, "third_percent": 0, "fourth": null, "fourth_percent": 0}, "nominal_atomic_percent": {"W": 75.0, "Zr": 25.0}, "method": "The learned potential PET-MAD-S 1.6 cooled 6 melts of about 100 atoms (starting temperature 3000 to 3500 K) at 23 to 220 K/ps, with its pressure corrected to DFT's, to 45% of their starting temperature, and then to 300 K in a few ps. r²SCAN then relaxed each glass's atoms and volume at 0 K. So fast a quench leaves more disorder than a real glass has, and the composition may really crystallise or unmix. VASP then calculated the cells in r²SCAN at one k-point, without spin. A cell counts as relaxed if no force is over 0.15 eV/Å. For the moduli, our DFT code relaxed the atoms of each cell further, to a tolerance of 0.01 eV/Å, in r²SCAN at one k-point, at VASP's volume and with spin treated as in VASP. In the cells that gave moduli, no atom moved by more than 0.03 Å. Our DFT code then relaxed the atoms again under each of six strains, at ±1%. A cell gives no moduli if an atom then moves by over 0.15 Å. The cells that stay elastic may be stiffer than the others. One k-point is coarse for a metal, so a finer mesh could move the moduli either way. The moduli are Voigt's averages, an upper bound. Neighbours are counted within the mean of their solid-angle shells, and their means are over the atoms. The mean bond length averages each kind of bond's median. The formation energy is from the elements' crystals and molecules, whose runs had their own cutoff and k-meshes, with no correction.", "check_against_measurements": {"summary": "Against measurements on amorphous metals, this method's mean error, and its root-mean-square error in a change, were: density 3% high and 9% (31 cases); Young's modulus 9% low and 17% (58 cases, and 2 with no value). Over amorphous materials of all sorts, they were 1% high and 2% for 50 bond lengths, and 1% high and 13% for 53 coordination numbers. No formation energy or thermal conductivity was compared. Magnetisations were compared almost only for alloys rich in Fe, Co and Ni. The spins start parallel, so a dilute alloy can keep a moment here and really be no ferromagnet, as Co₄₅Y₅₅ did, with 0.12 T. Moduli for which DFT relaxed the atoms under strain, as here, weren't compared with measurements. In those that were, a learned potential proposed how the atoms shift, which relaxes them less fully, and so gives stiffer values. So this record's method is probably further below measured moduli, on average, than that comparison shows.", "properties": {"density": {"bar": "missed, with an error in a change of 9%, against a bar of 5.5% and 80% for predicting no change", "least_change_taken_as_resolved": "10%"}, "Young's modulus": {"bar": "unchecked", "least_change_taken_as_resolved": "22%"}}}, "density_g_per_cm3": {"mean": 14.778, "standard_error": 0.014, "cells": 6}, "youngs_modulus_gpa": {"mean": 125.706, "standard_error": 7.473, "cells": 4}, "mean_coordination": {"mean": 12.673, "standard_error": 0.068, "cells": 6}, "mean_bond_length_angstrom": {"mean": 2.972, "standard_error": 0.002, "cells": 6}, "formation_energy_ev_per_atom": {"mean": 0.326, "standard_error": 0.006, "cells": 6}, "reuss_lower_bound_on_youngs_modulus_gpa": 118.703, "neighbours": {"W": {"W": {"number": 8.804, "median_distance_angstrom": 2.851}, "Zr": {"number": 3.48, "median_distance_angstrom": 3.083}}, "Zr": {"W": {"number": 10.44, "median_distance_angstrom": 3.083}, "Zr": {"number": 3.4, "median_distance_angstrom": 3.237}}}, "notes_on_the_results": {"remarks": ["2 of the 6 melts showed Bragg peaks at first, and ended amorphous only when cooled again, faster.", "Cell 4 gave no elastic constants. An atom moved by over 0.15 Å under a strain of 1%, which doesn't count as elastic.", "Cell 5 gave no elastic constants. An atom moved by over 0.15 Å under a strain of 1%, which doesn't count as elastic."]}, "run_times": ["tight r²SCAN relaxation in our DFT code, 6 runs (100 atoms): 26 to 83 s each on 16 vCPUs (AMD EPYC, Intel Xeon).", "r²SCAN relaxations in our DFT code at a strain of each sign, 29 runs (100 atoms): 51 to 183 s each on 16 vCPUs (AMD EPYC, Intel Xeon)."]}